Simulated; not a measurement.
{"formula": "Ba4AsI5", "space_group": "C2/m", "property": "relaxed structure and formation energy", "method": {"name": "r²SCAN+rVV10", "program": "our DFT code"}, "notes": ["A learned potential took the relaxation's first steps, and DFT finished it. No distortion of lower symmetry was looked for, except any that an order of spins or orbitals brings, so the crystal may be unstable against one.", "The values with spin–orbit coupling rest on a further run, with no atom moved. All the others leave it out. In our tests on six compounds, our DFT code and VASP differed by 0.01 eV per atom on average in the coupling's effect on the formation energy.", "The hull is built from a list of measured and predicted phases of these elements, in the same method. Most of those were relaxed by a learned potential and then loosely by DFT, which in a few left the potential's cell as it was.", "A label such as Ba1 counts that element's sites, in the structure's order.", "The formation energy is relative to bcc Ba, grey As and solid I₂.", "Our list of phases has no other structure of this formula, so none was compared.", "The gap of a halide in r²SCAN+rVV10 is typically 25 to 35% too narrow, by our tests."], "structure": {"cell": {"a": 21.4, "b": 4.931, "c": 9.474, "beta": 108.09}, "sites": [["Ba", "4i", 0.1613, 0, 0.1125], ["Ba", "4i", 0.497, 0, 0.765], ["As", "2a", 0, 0, 0], ["I", "2c", 0, 0, 0.5], ["I", "4i", 0.332, 0, 0.1473], ["I", "4i", 0.328, 0, 0.6318]], "relaxed_in": "r²SCAN+rVV10", "before_relaxation": {"source": "a calculated one from the Alexandria database", "space_group": "C2/m", "cell": {"a": 21.754, "b": 4.992, "c": 9.781, "beta": 106.36}, "sites": [["Ba", "4i", 0.1585, 0, 0.1056], ["Ba", "4i", 0.4993, 0, 0.7686], ["As", "2a", 0, 0, 0], ["I", "2c", 0, 0, 0.5], ["I", "4i", 0.3309, 0, 0.1423], ["I", "4i", 0.3328, 0, 0.6482]]}}, "values": {"formation_energy_eV_per_atom": -1.906, "energy_above_hull_meV_per_atom": 53, "cohesive_energy_eV_per_atom": 3.83, "band_gap_eV": 1.85, "gap_is_direct": false, "least_direct_gap_eV": 1.86, "density_g_per_cm3": 4.4, "volume_Å3_per_atom": 47.52, "magnetic_order": "none", "formation_energy_with_spin_orbit_eV_per_atom": -1.894, "band_gap_with_spin_orbit_eV": 1.78, "least_direct_gap_with_spin_orbit_eV": 1.78, "dimensions_of_bonding": 3, "is_polar": false, "nearest_neighbours_Å": {"Ba–As": 3.28, "Ba–I": 3.41}, "neighbours": {"Ba1": "1 As at 3.28 Å and 5 I (2 at 3.41, 2 at 3.52 and 1 at 3.56 Å) [BaAsI₅ octahedron, angles 79 to 95°]", "Ba2": "2 As at 3.31 Å and 4 I (1 at 3.44, 1 at 3.49 and 2 at 3.53 Å) [BaAs₂I₄ octahedron, angles 85 to 96°]", "As": "6 Ba (2 at 3.28 and 4 at 3.31 Å)", "I1": "4 Ba at 3.53 Å", "I2": "4 Ba (1 at 3.49, 2 at 3.52 and 1 at 3.56 Å)", "I3": "3 Ba (2 at 3.41 and 1 at 3.44 Å)"}, "lowest_mixture_of_other_formulas": [{"formula": "BaI2", "space_group": "Pnma", "share_of_atoms": 0.6, "formation_energy_eV_per_atom": -2.096, "structure_is_from": "the Materials Project"}, {"formula": "Ba2AsI", "space_group": "R-3m", "share_of_atoms": 0.4, "formation_energy_eV_per_atom": -1.756, "structure_is_by_analogy": true}], "energy_above_that_mixture_meV_per_atom": 53}, "notes_on_the_results": {"notes": ["Through its 1 As and 5 I, Ba1 shares edges with 8 Ba, and corners with 2 Ba (Ba–As/I–Ba 172 to 180°). Through its 2 As and 4 I, Ba2 shares edges with 8 Ba, and corners with 5 Ba (Ba–As/I–Ba 172 to 180°).", "No moments survive from a start with parallel spins.", "The band gap is indirect, from Γ to the zone-boundary point k = (1, 0, 0). The least direct gap lies at the zone-boundary point k = (1, 0, 0). Here k is in the reciprocal axes of the conventional cell."], "on_the_method": {"known_error": "On compounds with a large volume per atom in our tests, it missed measured formation enthalpies by 0.06 eV per atom and volumes by 1.7% on average. Its competing phases and elements may have used any of our builds. Put on one zero, their energies agreed within 0.13 meV per atom in nine of ten, but about one magnetic run in fifty ended in another state."}}, "run_times": {"relaxation_and_ground_state": ["The learned potential PET-MAD, first guess at the structure, which DFT may not use (10 atoms): 16 s on 4 vCPUs (AMD EPYC).", "Our DFT code, r²SCAN+rVV10 single point, 2 runs (10 atoms): 6 s (15 k-points) and 29 s (24 k-points, spin-polarised) on 4 vCPUs.", "Our DFT code, r²SCAN+rVV10 relaxation, 2 runs (10 atoms): 8 s (24 k-points, 7 steps) and 11 s (96 k-points, 2 steps) on 16 vCPUs.", "Our DFT code, r²SCAN+rVV10 single point with band energies, 2 runs (10 atoms, 24 k-points): 9 s (bands at 74 k-points) and 18 s (bands at 60 k-points) on 16 vCPUs.", "Our DFT code, r²SCAN+rVV10+SOC single point with band energies (10 atoms, 15 k-points, bands at 10 k-points): 12 s on 16 vCPUs (AMD EPYC).", "Together these used 19 vCPU-minutes."]}}